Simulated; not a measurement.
{"formula": "HfFe6Ge4Si2", "space_group": "P6/mmm", "property": "band gap", "method": {"name": "HSE06, without phonons or spin–orbit coupling", "program": "dft", "known_error": "In our tests HSE06 closed several narrow gaps, of up to 0.3 eV, and an optical one of 0.75 eV. A zero can also be false where the real crystal has a lower symmetry."}, "notes": ["The remaining notes are on the crystal's structure and ground state.", "r²SCAN can give a metal moments that are too large, or that the real one lacks, and can choose the wrong order."], "structure": {"cell": {"a": 5.003, "c": 8.005}, "sites": [["Hf", "1a", 0, 0, 0], ["Fe", "6i", 0.5, 0, 0.2436], ["Ge", "2d", "1/3", "2/3", 0.5], ["Ge", "2e", 0, 0, 0.3393], ["Si", "2c", "1/3", "2/3", 0]], "relaxed_in": "r²SCAN", "starting_structure": "a calculated one, made by putting other elements into a structure from the Materials Project or the Crystallography Open Database and relaxing it with the learned potential PET-OMat"}, "values": {"band_gap_eV": 0.0}, "ground_state": {"method": "r²SCAN", "program": "dft", "energy_above_hull_meV_per_atom": 0, "band_gap_eV": 0.0, "band_gap_with_spin_orbit_eV": 0.0, "magnetic_order": "antiferromagnetic"}, "run_times": {"this_property": ["HSE06 single point with band energies (13 atoms, 144 k-points, bands at 6 k-points, spin-polarised): 3.2 min on 16 vCPUs (AMD EPYC).", "HSE06 single point (13 atoms, 144 k-points, spin-polarised): 87 s on 16 vCPUs (AMD EPYC).", "Together these used 74 vCPU-minutes."]}}